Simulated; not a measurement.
{"step": "CH4* → CH3* + H*", "covered_by": "I*, 6 in the cell, or 5.9 a nm²", "face": "Ru(0001)", "about": "Part of a network of reactions for the thermal atomic layer deposition of Ru on itself. The slab was cut from the crystal at rev-vdW-DF2's lattice (a = 2.711, c = 4.276 Å), and is 6.4 Å thick, with its lowest 50% of atoms held. In rev-vdW-DF2's tests of this slab with Cl, CO and an adatom, a finer k-mesh than the energies' moved an energy of adsorption by up to 0.01 eV (0.5%), a wider cell (where the site was the same) by 0.01 eV (0.6%), and more held layers by 0.07 eV (3.3%), where the percentages are of those energies' mean size.", "method": "Plane-wave PAW DFT in our DFT code. rev-vdW-DF2 made the structures and vibrations, from starts that learned potentials proposed, and r²SCAN+rVV10, optB88-vdW and RPBE are single points on those structures. optB88-vdW is close kin to rev-vdW-DF2, so their agreement shows little. RPBE has no dispersion, so it binds large fragments too weakly, to the slab and to each other. A star marks what is adsorbed. Energies are electronic, with no zero-point energy unless they say so. PET-MAD ran with D3 dispersion. The slab is Ru64, with its lowest 32 atoms held, in a cell of 1.02 nm² by 22.5 Å, with a dipole correction. Its k-mesh is 2×2 shifted for structures and 3×3 shifted for energies, which are extrapolated from a Gaussian smearing of 0.2 eV. Each energy had a search for lower electronic states. rev-vdW-DF2's also tested for a magnet, and the other methods have spin only where it found one. In a bond or a structure the slab's atoms are marked (s) and the layer's (l), and z is from the slab's highest atom under the layer alone. Atoms count as bonded within 1.22 times the sum of their covalent radii plus 0.1 Å, and hollows of different stacking aren't told apart. Wavenumbers are with the slab held still, so by the reduced mass the stretch of a bond to one of its atoms is too low, by up to about half where that atom is much the lighter. The layer is held still too, so the stretch of a heavy atom's bond to one of its light atoms can be several times too low. The layer's copies are spectators, and whatever the equation names is added to them. Every structure has that same count, which stay whole on the slab but are arranged anew, and its energy is taken against the layer alone, as its own search arranged it, which needn't be the lowest way. What is added can squeeze the spectators into the rest of a small cell, which can cost more than on a wide face at this coverage. Only a metal atom that is added, bare or in a complex, may bond to spectators, and not if one of its ligands is their like. Any other bond to one counts as another species, and so as another step. Whether such a layer would form, or last at a process's temperature, isn't tested here. Each reactant and product is at its lowest found, in a cell of its own with the whole layer.", "the_layer_alone_in_rev-vdW-DF2": {"copies_by_their_bonds": {"I to 3 Ru": 6}}, "search": "The learned potential PET-MAD began 18 scans and 40 guesses with the bonds half made, tried tops in 112 further arrangements of the spectators, and refined the lowest. DFT tried 2 of its lowest paths, and a lower one may exist. Moves between sites, of the spectators too, are taken to be faster than the step.", "known_errors": ["Against 15 barriers of small molecules on Ru, Rh, Ir and NiAl, derived from measurements (three are those of functionals that match molecular beams, one of them RPBE), the mean absolute error was 0.41 eV (46% of the mean size) in rev-vdW-DF2, 0.50 (55%) in r²SCAN+rVV10, 0.35 (39%) in optB88-vdW and 0.16 (18%) in RPBE. On average rev-vdW-DF2 put the 7 from the gas 0.56 eV (77%) too low, the 5 splittings on the surface 0.29 eV (31%) too low and the 3 recombinations 0.28 eV (22%) too high. In rev-vdW-DF2, 29 differences between them of over 0.2 eV (0.87 on average) were 58% off, and 86% had the right sign. So rev-vdW-DF2 missed our pass mark (0.2 eV and 25%, with differences under 50% off and 85% right in sign). RPBE met it. Trends between faces are barely tested. No measured case had a halogen, a precursor or a large ligand, or was on Mo or a silicide.", "That check is of clean faces. Among spectators only two values were checked, water's binding among O on Ru and CO's barrier to burning among O on Rh (with 0.44 of a layer, against the measured 0.5), and the mean absolute error was 0.18 eV (20% of the mean size) in rev-vdW-DF2, 0.33 (37%) in r²SCAN+rVV10, 0.18 (21%) in optB88-vdW and 0.27 (30%) in RPBE. These are too few for a pass.", "A lower arrangement may exist. A fragment that is no step's reactant has seldom had such a start.", "Of 161 random states and tops on covered faces, a search twice as long from another seed found one lower by over 0.1 eV for 29 (18%), by 1.12 eV at most, and only a higher one for 25. It found one for 1 of the 2 that had none.", "In 14 random cases with no spin in the narrower cells, VASP's r²SCAN+rVV10 gave the saddles' heights over their two ends within 0.008 eV of this program's on average (1.0% of their mean size), and 0.04 eV at worst."], "outcome": "The top is a saddle that was converged on DFT's forces, with a negative curvature along its mode. DFT relaxations from its two sides gave the structures before and after it. Those could stop at 0.05 eV/Å, so either may be a shelf and no true minimum.", "top_above_the_reactants_eV": {"covered": {"rev-vdW-DF2": 0.76, "r²SCAN+rVV10": 0.7, "optB88-vdW": 0.89, "RPBE": 1.21, "range": "0.51 eV, 57% of their mean size (0.19 eV without RPBE)"}, "clean": {"rev-vdW-DF2": 0.64, "r²SCAN+rVV10": 0.61, "optB88-vdW": 0.75, "RPBE": 0.97}}, "top_above_the_free_molecule_eV": {"covered": {"rev-vdW-DF2": 0.54, "r²SCAN+rVV10": 0.43, "optB88-vdW": 0.6, "RPBE": 1.36, "range": "0.93 eV, 127% of their mean size (0.17 eV without RPBE)", "signs": "agree"}, "clean": {"rev-vdW-DF2": 0.52, "r²SCAN+rVV10": 0.43, "optB88-vdW": 0.59, "RPBE": 1.08}}, "top_above_the_products_eV": {"covered": {"rev-vdW-DF2": 0.51, "r²SCAN+rVV10": 0.52, "optB88-vdW": 0.53, "RPBE": 0.47, "range": "0.06 eV, 12% of their mean size (0.02 eV without RPBE)"}, "clean": {"rev-vdW-DF2": 1.16, "r²SCAN+rVV10": 1.28, "optB88-vdW": 1.06, "RPBE": 0.96}}, "reaction_energy_eV": {"covered": {"rev-vdW-DF2": 0.25, "r²SCAN+rVV10": 0.18, "optB88-vdW": 0.36, "RPBE": 0.74, "range": "0.56 eV, 146% of their mean size (0.18 eV without RPBE)", "signs": "agree"}, "clean": {"rev-vdW-DF2": -0.52, "r²SCAN+rVV10": -0.67, "optB88-vdW": -0.31, "RPBE": 0.01}}, "rise_of_the_top_from_the_clean_face_eV": {"rev-vdW-DF2": 0.02, "r²SCAN+rVV10": -0.01, "optB88-vdW": 0.01, "RPBE": 0.28, "range": "0.29 eV, of values near zero (0.03 eV without RPBE)", "signs": "too near zero to tell"}, "rates": {"about": "By transition-state theory, at kT/h over the highest in free energy of the top and the two sides, with no tunnelling, diffusion or count of equivalent paths. Where two fragments meet, a constant is per site, and is to be multiplied by both coverages. The adsorbate's atoms vibrate harmonically on a rigid slab, with imaginary modes and those under 50 cm⁻¹ raised to that, which understates the entropy of what is loosely bound. They leave out the layer's own vibrations and the entropy of its arrangements.", "°C": [200, 300, 400], "forward": {"rev-vdW-DF2_zero_point_change_to_the_top_eV": -0.12, "rev-vdW-DF2_prefactor_over_the_top_at_300_°C_per_s": "2.5e+10", "log10_rate_constant_per_s": {"rev-vdW-DF2": [3.5, 4.7, 5.5], "r²SCAN+rVV10": [4.2, 5.3, 6.0], "optB88-vdW": [2.2, 3.6, 4.6], "RPBE": [-1.2, 0.8, 2.2], "range": [5.4, 4.5, 3.8], "range_without_RPBE": [2.0, 1.7, 1.4]}}, "backward": {"rev-vdW-DF2_zero_point_change_to_the_top_eV": -0.03, "rev-vdW-DF2_prefactor_over_the_top_at_300_°C_per_s": "2.8e+13", "log10_rate_constant_per_s": {"rev-vdW-DF2": [8.3, 9.3, 9.9], "r²SCAN+rVV10": [8.2, 9.2, 9.9], "optB88-vdW": [8.0, 9.0, 9.8], "RPBE": [8.8, 9.6, 10.3], "range": [0.8, 0.6, 0.5], "range_without_RPBE": [0.3, 0.3, 0.1]}}, "from_the_gas": {"about": "Of an ideal gas that is trapped at every collision, and then either leaves or takes this step, on 15 sites a nm². It assumes a free way to where the path begins, which may be a ready hole in the layer, so the real chance may be orders of magnitude lower.", "collisions_per_site_and_s_at_10_Pa": [20000.0, 18000.0, 17000.0], "log10_chance_per_collision_if_the_way_in_is_free": {"rev-vdW-DF2": [-6.7, -5.8, -5.1], "r²SCAN+rVV10": [-5.6, -4.9, -4.3], "optB88-vdW": [-7.4, -6.4, -5.6], "RPBE": [-15.5, -13.0, -11.2], "range": [9.9, 8.1, 6.9], "range_without_RPBE": [1.8, 1.5, 1.3]}}}, "in_rev-vdW-DF2": {"apart": {"CH4*": "it lies clear of the slab", "CH3*": "C to 1 Ru", "H*": "H to 3 Ru"}, "along_the_path": {"before": {"eV_against_the_top_on_the_structures_mesh": -0.77, "parting_C1–H2_Å": 1.1, "bonded": "it lies clear of the slab"}, "top": {"eV_against_the_top_on_the_structures_mesh": 0.0, "parting_C1–H2_Å": 1.58, "bonded": "C to 1 Ru; H to 1 Ru"}, "after": {"eV_against_the_top_on_the_structures_mesh": -0.28, "parting_C1–H2_Å": 2.25, "bonded": "C to 1 Ru; H to 3 Ru"}}, "at_the_top": {"bonds_to_the_slab_Å": {"C1–Ru(s)": [2.28], "H2–Ru(s)": [1.69]}, "own_bonds_Å": {"C1–H3": 1.1, "C1–H4": 1.09, "C1–H5": 1.09}, "bader_charge_e": -0.18, "bader_charges_e": {"C1": -0.21, "H2": -0.03, "H3": 0.01, "H4": 0.03, "H5": 0.01}, "work_function_eV": {"the_layer_alone": 4.43, "with_it": 4.41}, "wavenumbers_cm-1": "918i 94 170 193 208 384 758 827 1156 1382 1389 1695 2960 3047 3070", "to_the_nearest_spectators_Å": ["H4–I(l) 3.05", "H5–I(l) 3.07", "H4–I(l) 3.10"], "structure_Å": "C1 0.00 0.00 2.31; H2 0.15 -1.13 1.21; H3 -0.69 -0.69 2.82; H4 -0.36 1.03 2.43; H5 1.01 -0.10 2.71; Ru(s) -0.01 0.07 0.03; I(l) -2.87 2.77 2.29; I(l) 3.80 1.11 2.27; I(l) 0.92 3.84 2.28"}}, "notes": ["In RPBE the reactant lies above the free molecule at this structure, so barriers and rates from that state mean little there."], "run_times": ["a search for a fragment's layers with the learned potential PET-MAD (74 atoms): 681 s on 16 vCPUs (AMD EPYC).", "anneals by molecular dynamics, and relaxations with a learned potential, and not DFT (70 atoms): 118 s on one shared H100.", "relaxations with a learned potential, and not DFT (70 atoms): 1 s on one shared H100.", "rev-vdW-DF2 relaxation of a slab in our DFT code, 4 runs (70 atoms): 32 to 42 s each on 16 vCPUs (AMD EPYC).", "rev-vdW-DF2 single point on a slab in our DFT code, with a search for lower electronic states, 3 runs (70 to 75 atoms): 19 to 298 s each on 16 vCPUs (AMD EPYC, Intel Xeon).", "a search for a fragment's poses with the learned potential PET-MAD (69 atoms): 65 s on 16 vCPUs (AMD EPYC).", "a search for a step's saddles with the learned potential PET-MAD, 2 runs (69 to 75 atoms): 286 to 1,059 s each on 16 vCPUs (AMD EPYC, Intel Xeon).", "a search for a fragment's poses among spectators with the learned potential PET-MAD (75 atoms): 294 s on 16 vCPUs (Intel Xeon).", "rev-vdW-DF2 search for a saddle and its ends in our DFT code, with the learned potential PET-MAD choosing the steps (75 atoms): 1,243 s on 16 vCPUs (Intel Xeon).", "r²SCAN+rVV10 single point on a slab in our DFT code, with a search for lower electronic states, 2 runs (70 to 75 atoms): 115 to 319 s each on 16 vCPUs (AMD EPYC, Intel Xeon).", "optB88-vdW single point on a slab in our DFT code, with a search for lower electronic states, 2 runs (70 to 75 atoms): 55 to 120 s each on 16 vCPUs (AMD EPYC, Intel Xeon).", "RPBE single point on a slab in our DFT code, with a search for lower electronic states, 2 runs (70 to 75 atoms): 43 to 59 s each on 16 vCPUs (AMD EPYC).", "rev-vdW-DF2 force constants of an adsorbate by finite differences in our DFT code (75 atoms): 441 s on 16 vCPUs (AMD EPYC)."]}